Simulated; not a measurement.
{"material": "amorphous SiO₂/largely crystalline HfO₂ with an oxide layer of 75% Ca and 25% Li", "family": "dipole layers between amorphous silica and largely crystalline hafnia", "design": {"dopant": "Ca", "codopant": "Li", "share": 25}, "added_cations_1e14_per_cm2": {"Ca": 5.44, "Li": 1.81}, "method": "Learned potentials made this structure. NEP89 quenched the two films, and PET-MAD relaxed them, and then, with every mass set to 25 u, melted the middle of the stack at 5000 K, held it at 3200 K for 4.5 ps, cooled it to 1400 K in 9 ps and then to 100 K, and relaxed it. r²SCAN at 500 eV (PAW, Γ point, dipole correction) then relaxed it for up to 12 steps, towards 0.12 eV/Å. Atoms tagged 0 stayed where the potentials put them, and those tagged 2 moved as one body. The undoped stacks' and crystalline oxides' values were calculated beforehand in the DFT code, with the same PAW files. A threshold shift is the vacuum step of a blank, which is the same stack with a layer of HfO₂, less this stack's.", "check_against_measurements": "This method missed its check: for six elements, differences between mean shifts were 0.32 V off, where 0.25 was allowed and predicting no change gives 0.44. That supports a large change's direction, and not its size. The other quantities are unchecked. No measured shift was compared for Ca. No measured shift was compared for Li.", "limits": "There is no silicon channel, gate metal or fixed charge, and the layer was put at the interface by hand. The potentials have no explicit long-range electrostatics. PET-MAD's energies favour large dipoles more than r²SCAN's do, so it probably exaggerates differences between layers. The slab's free faces can set its gap. The melt's height is fixed by an assumed volume for each oxide, which the added thickness mostly repeats.", "note": "This is one small glass. Its step scatters from glass to glass by 0.6 to 1.2 V, depending on the layer, so only the mean of many is a prediction. A state's shares are as the DFT code divides it among the atoms, and another division would give other shares.", "zero_of_the_shifts": "The blank only adds HfO₂ to HfO₂, which should shift nothing, yet its vacuum step lies 0.26 ± 0.05 V from that of the stack with no layer, for an unknown cause. So the zero of these shifts is unsure by about that much, and those from the blank were mostly more negative than the measured ones.", "threshold_shift_of_all_cells_V": {"mean": -0.834, "standard_error": 0.082, "cells": 124, "mean_from_the_stack_with_no_layer": -0.563}, "r2SCAN": {"vacuum_step_hafnia_less_silica_eV": -1.163, "slab_gap_eV": 4.124, "highest_filled_state_shares": {"O": 0.93, "Si": 0.05, "Hf": 0.0, "Ca": 0.0, "Li": 0.02}, "lowest_empty_state_shares": {"O": 0.4, "Si": 0.0, "Hf": 0.6, "Ca": 0.0, "Li": 0.0}, "threshold_shift_V": -0.732, "largest_force_left_eV_per_angstrom": 0.084, "dopants": {"Ca": {"effective_coordination_number": 5.33, "oxygen_bond_angstrom": 2.387, "share_of_its_oxygens_on_Si": 0.61, "share_of_its_oxygens_on_Hf": 0.52}, "Li": {"effective_coordination_number": 2.35, "oxygen_bond_angstrom": 1.841, "share_of_its_oxygens_on_Si": 0.2, "share_of_its_oxygens_on_Hf": 0.8}}, "Si_O_Si_bridges": 42, "oxygens_on_one_Si": 13, "O_O_bonds": 0}, "structure_from_the_learned_potentials": {"cell_angstrom": [10.5, 10.5, 28.0], "elements": "O O O O Si Si O Si Si Si Si O O Si O O O O Si O O O Si O O O Si Si O Si Si Si Si O O O O Si O O O Si O Si O O O O Si O O O O O O Si Si O Si O O O O O Si O O O O Si O O Hf O O O O O O O O O O O O O O Hf O Hf O Hf O O Hf O O O O O Hf Hf O Hf O O O O O Hf O Hf Hf Hf O Hf O Hf O Hf O O O O O O Hf Hf Hf O Hf O O O Hf Hf Hf O O O O Hf Hf O O Ca O Li O O Ca Li Ca O O Ca Ca Ca O", "tags": "111001101011111101001001001001000101011101111011100000110100111010100101112111121122211222112212121121212222222112221212121211122212112121121112111111111111111", "positions_angstrom": [[8.92, 3.032, 14.471], [1.343, 5.839, 10.877], [5.802, 3.385, 11.627], [1.158, 9.436, 7.109], [10.282, 9.322, 7.915], [3.482, 7.665, 15.817], [8.271, 0.784, 10.116], [3.871, 9.848, 6.423], [7.721, 4.039, 14.18], [7.702, 5.45, 6.374], [3.481, 0.365, 9.211], [2.895, 6.929, 12.791], [7.996, 4.525, 12.59], [9.814, 8.652, 13.013], [0.52, 7.756, 12.431], [1.332, 3.301, 10.58], [6.388, 6.367, 6.175], [2.916, 1.579, 11.644], [8.786, 3.986, 8.768], [4.925, 8.612, 6.253], [10.217, 4.614, 9.127], [4.45, 1.598, 8.745], [5.206, 7.167, 6.936], [9.113, 9.506, 11.836], [5.641, 7.363, 8.501], [8.546, 9.056, 5.335], [4.372, 7.442, 12.292], [4.771, 2.083, 7.231], [7.656, 3.997, 5.64], [1.214, 4.708, 9.748], [1.164, 9.407, 5.497], [3.706, 4.853, 7.831], [9.131, 0.048, 5.738], [4.794, 4.95, 9.036], [3.899, 6.18, 6.896], [7.956, 3.592, 10.119], [9.299, 10.493, 7.368], [7.048, 4.378, 11.259], [2.642, 10.172, 13.094], [4.745, 9.03, 12.582], [9.624, 7.906, 7.455], [9.523, 0.004, 10.6], [0.808, 5.281, 13.449], [5.105, 2.787, 13.043], [4.067, 10.206, 10.544], [0.422, 7.996, 5.089], [1.981, 0.995, 9.296], [4.376, 7.076, 10.699], [5.39, 6.318, 9.722], [3.931, 3.467, 7.0], [6.352, 2.299, 7.099], [4.395, 0.877, 6.188], [0.125, 0.099, 5.032], [2.744, 9.601, 5.238], [5.029, 1.159, 12.851], [1.635, 1.69, 10.716], [9.46, 7.758, 5.819], [0.194, 1.09, 11.251], [7.792, 2.586, 6.446], [8.871, 6.288, 5.599], [5.472, 6.583, 13.085], [6.666, 5.791, 10.584], [8.817, 7.715, 13.823], [8.246, 1.367, 5.456], [3.893, 0.113, 12.16], [8.867, 2.793, 7.657], [6.297, 3.227, 14.155], [2.251, 5.004, 8.53], [7.91, 5.144, 7.98], [1.403, 6.409, 12.414], [3.472, 9.816, 8.011], [10.339, 9.55, 9.511], [1.592, 0.136, 14.629], [5.688, 9.232, 18.534], [1.523, 9.44, 22.966], [2.745, 6.236, 15.557], [2.616, 9.016, 15.555], [0.48, 9.488, 19.06], [5.734, 6.116, 18.621], [6.766, 5.942, 22.968], [3.236, 9.458, 19.339], [5.98, 0.865, 17.325], [1.838, 7.69, 21.149], [9.581, 9.445, 22.916], [9.577, 5.949, 22.923], [5.062, 7.577, 15.64], [0.493, 5.929, 19.16], [5.618, 0.692, 22.537], [4.368, 4.2, 20.956], [8.21, 5.946, 21.446], [3.084, 0.64, 17.383], [4.575, 7.695, 18.976], [4.368, 0.692, 20.951], [7.094, 4.194, 21.153], [7.318, 5.714, 17.445], [7.092, 0.694, 21.152], [3.239, 5.89, 19.316], [4.324, 5.952, 22.914], [7.518, 9.821, 15.443], [0.6, 7.629, 17.206], [5.622, 4.194, 22.54], [4.486, 0.727, 18.786], [7.092, 7.694, 21.155], [4.444, 4.134, 18.778], [1.841, 0.692, 21.149], [9.62, 0.694, 20.962], [9.58, 2.444, 22.917], [6.767, 9.444, 22.968], [1.838, 4.196, 21.143], [2.956, 9.442, 21.432], [4.325, 9.445, 22.906], [9.907, 0.744, 18.839], [1.891, 9.487, 17.605], [0.375, 0.692, 22.543], [9.619, 4.196, 20.963], [5.618, 7.693, 22.541], [0.442, 4.776, 16.839], [0.376, 4.193, 22.544], [8.518, 0.92, 17.364], [0.373, 7.691, 22.547], [8.468, 9.441, 19.168], [1.522, 5.939, 22.967], [8.236, 7.568, 17.216], [1.523, 2.446, 22.96], [5.899, 4.085, 17.189], [3.294, 2.444, 19.333], [7.1, 2.485, 17.851], [2.958, 5.944, 21.435], [8.208, 9.444, 21.445], [4.325, 2.445, 22.905], [9.948, 4.17, 18.772], [6.766, 2.444, 22.964], [8.494, 2.43, 19.381], [0.467, 2.428, 18.662], [8.21, 2.444, 21.443], [9.746, 7.688, 18.782], [2.957, 2.445, 21.43], [5.729, 2.504, 19.245], [7.561, 5.327, 15.2], [9.62, 7.691, 20.962], [8.448, 5.923, 19.208], [1.88, 5.911, 17.646], [7.298, 9.702, 17.341], [4.367, 7.692, 20.953], [0.566, 0.164, 16.632], [2.041, 3.959, 15.038], [1.066, 2.011, 14.358], [6.751, 1.639, 9.993], [3.056, 4.189, 17.31], [3.203, 7.703, 17.492], [9.172, 0.867, 15.207], [2.161, 2.354, 17.871], [9.897, 6.421, 15.303], [8.451, 4.049, 17.418], [3.878, 3.595, 13.682], [6.617, 8.377, 13.998], [10.388, 3.194, 12.747], [5.014, 5.286, 14.833], [10.426, 9.798, 14.031]]}, "structure_after_r2SCAN": {"cell_angstrom": [10.5, 10.5, 28.0], "elements": "O O O O Si Si O Si Si Si Si O O Si O O O O Si O O O Si O O O Si Si O Si Si Si Si O O O O Si O O O Si O Si O O O O Si O O O O O O Si Si O Si O O O O O Si O O O O Si O O Hf O O O O O O O O O O O O O O Hf O Hf O Hf O O Hf O O O O O Hf Hf O Hf O O O O O Hf O Hf Hf Hf O Hf O Hf O Hf O O O O O O Hf Hf Hf O Hf O O O Hf Hf Hf O O O O Hf Hf O O Ca O Li O O Ca Li Ca O O Ca Ca Ca O", "tags": "111001101011111101001001001001000101011101111011100000110100111010100101112111121122211222112212121121212222222112221212121211122212112121121112111111111111111", "positions_angstrom": [[8.884, 2.974, 14.425], [1.344, 5.812, 10.863], [5.782, 3.37, 11.597], [1.158, 9.436, 7.109], [10.282, 9.322, 7.915], [3.426, 7.558, 15.78], [8.312, 0.808, 10.144], [3.871, 9.848, 6.423], [7.695, 3.994, 14.149], [7.702, 5.45, 6.374], [3.497, 0.356, 9.213], [2.871, 6.87, 12.79], [7.968, 4.508, 12.576], [9.799, 8.6, 12.984], [0.509, 7.704, 12.42], [1.344, 3.271, 10.56], [6.388, 6.367, 6.175], [2.935, 1.551, 11.638], [8.786, 3.986, 8.768], [4.925, 8.612, 6.253], [10.218, 4.596, 9.133], [4.45, 1.598, 8.745], [5.206, 7.167, 6.936], [9.12, 9.467, 11.808], [5.641, 7.363, 8.501], [8.546, 9.056, 5.335], [4.341, 7.381, 12.281], [4.771, 2.083, 7.231], [7.656, 3.997, 5.64], [1.217, 4.683, 9.74], [1.164, 9.407, 5.497], [3.706, 4.853, 7.831], [9.131, 0.048, 5.738], [4.804, 4.94, 9.025], [3.899, 6.18, 6.896], [7.936, 3.591, 10.108], [9.299, 10.493, 7.368], [7.026, 4.376, 11.244], [2.662, 10.172, 13.119], [4.72, 8.966, 12.57], [9.624, 7.906, 7.455], [9.549, -0.01, 10.604], [0.777, 5.212, 13.409], [5.092, 2.74, 13.004], [4.092, 10.186, 10.539], [0.422, 7.996, 5.089], [1.991, 0.965, 9.301], [4.344, 7.041, 10.686], [5.382, 6.313, 9.713], [3.931, 3.467, 7.0], [6.352, 2.299, 7.099], [4.395, 0.877, 6.188], [0.125, 0.099, 5.032], [2.744, 9.601, 5.238], [5.063, 1.112, 12.815], [1.653, 1.665, 10.715], [9.46, 7.758, 5.819], [0.223, 1.059, 11.264], [7.792, 2.586, 6.446], [8.871, 6.288, 5.599], [5.436, 6.505, 13.061], [6.66, 5.797, 10.578], [8.787, 7.657, 13.769], [8.246, 1.367, 5.456], [3.906, 0.072, 12.156], [8.867, 2.793, 7.657], [6.275, 3.185, 14.119], [2.251, 5.004, 8.53], [7.91, 5.144, 7.98], [1.384, 6.352, 12.404], [3.472, 9.816, 8.011], [10.35, 9.544, 9.509], [1.565, 0.072, 14.638], [5.662, 9.096, 18.478], [1.507, 9.318, 22.908], [2.696, 6.131, 15.516], [2.542, 8.892, 15.52], [0.447, 9.371, 19.034], [5.697, 5.996, 18.575], [6.75, 5.82, 22.91], [3.207, 9.34, 19.278], [5.938, 0.738, 17.287], [1.822, 7.568, 21.091], [9.565, 9.323, 22.858], [9.561, 5.827, 22.865], [5.013, 7.481, 15.624], [0.464, 5.812, 19.126], [5.602, 0.57, 22.479], [4.352, 4.077, 20.898], [8.194, 5.823, 21.388], [3.054, 0.515, 17.306], [4.544, 7.573, 18.916], [4.352, 0.57, 20.893], [7.077, 4.072, 21.095], [7.282, 5.602, 17.402], [7.076, 0.571, 21.094], [3.209, 5.772, 19.257], [4.308, 5.83, 22.856], [7.489, 9.722, 15.399], [0.563, 7.524, 17.17], [5.606, 4.072, 22.482], [4.442, 0.607, 18.721], [7.076, 7.572, 21.097], [4.406, 4.017, 18.711], [1.825, 0.57, 21.091], [9.604, 0.572, 20.904], [9.564, 2.321, 22.859], [6.751, 9.322, 22.91], [1.822, 4.074, 21.085], [2.94, 9.319, 21.374], [4.309, 9.323, 22.848], [9.88, 0.637, 18.768], [1.845, 9.362, 17.581], [0.359, 0.57, 22.486], [9.603, 4.074, 20.906], [5.601, 7.571, 22.483], [0.378, 4.685, 16.798], [0.36, 4.07, 22.486], [8.474, 0.806, 17.307], [0.357, 7.569, 22.489], [8.439, 9.324, 19.103], [1.506, 5.816, 22.909], [8.222, 7.444, 17.154], [1.506, 2.324, 22.902], [5.85, 3.969, 17.135], [3.257, 2.32, 19.264], [7.053, 2.366, 17.805], [2.942, 5.821, 21.377], [8.192, 9.322, 21.387], [4.309, 2.322, 22.847], [9.91, 4.053, 18.711], [6.75, 2.321, 22.906], [8.466, 2.304, 19.319], [0.437, 2.32, 18.61], [8.194, 2.321, 21.385], [9.707, 7.574, 18.735], [2.941, 2.323, 21.372], [5.691, 2.39, 19.192], [7.53, 5.269, 15.176], [9.604, 7.568, 20.904], [8.42, 5.804, 19.151], [1.836, 5.797, 17.615], [7.263, 9.585, 17.292], [4.351, 7.57, 20.895], [0.519, 0.069, 16.63], [2.0, 3.878, 15.008], [1.016, 1.938, 14.354], [6.8, 1.658, 10.001], [3.004, 4.073, 17.248], [3.153, 7.584, 17.45], [9.127, 0.802, 15.161], [2.13, 2.236, 17.805], [9.855, 6.392, 15.287], [8.398, 3.929, 17.373], [3.853, 3.522, 13.65], [6.595, 8.278, 13.967], [10.361, 3.127, 12.721], [4.972, 5.197, 14.811], [10.409, 9.731, 14.014]]}, "run_times": ["melt and quench of 2 cells with the learned potential PET-MAD, 64 runs (159 atoms): 1,928 to 5,851 s each on 4 vCPUs (AMD EPYC, Intel Xeon).", "r²SCAN relaxation, 124 runs (159 atoms): 124 to 1,254 s each on 16 vCPUs (AMD EPYC, Intel Xeon).", "HSE06 single point, 4 runs (159 atoms): 362 to 1,818 s each on 16 vCPUs (AMD EPYC, Intel Xeon)."]}